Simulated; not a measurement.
{"formula": "Ba3EuBr8", "space_group": "I4/mmm", "property": "refractive index and optical absorption", "method": {"name": "r²SCAN+rVV10 by independent particles, moved to HSE06's gap, without excitons, local fields, phonons or spin–orbit coupling", "program": "dft", "known_error": "We have no test on magnets, and in our tests on 54 other crystals with direct gaps over 1.2 eV, it missed the refractive index measured below the gap by 3% on average."}, "notes": ["The onsets share the error of HSE06's gap. In our tests on three rock-salt chalcogenides of divalent europium, HSE06's gap was 1 to 1.5 eV narrower than the measured one, and we have no test on its other compounds.", "Coordinates of k are in the reciprocal axes of the conventional cell.", "The remaining notes are on the crystal's structure and ground state.", "r²SCAN can make the volume of a compound of divalent Eu 5% too small.", "r²SCAN puts europium's filled 4f states too high, so the real gap may be much wider than r²SCAN's.", "r²SCAN+rVV10 can choose the wrong magnetic order, or give one to a crystal that really has none."], "caution": "Some of these results are doubtful; see the notes after them.", "values": {"refractive_index_at_long_wavelengths": 1.73, "electronic_permittivity": 3.0, "refractive_index_at_589_nm": 1.76, "birefringence_at_long_wavelengths": 0.0, "birefringence_at_589_nm": 0.0, "abbe_number": 44, "onset_of_direct_absorption_at_1_per_μm_eV": 4.37, "onset_above_band_gap_eV": 0.61, "onset_of_direct_absorption_at_10_per_μm_eV": 7.83, "direct_absorption_at_589_nm_per_μm": 0, "efficiency_of_an_ideal_solar_cell_0.5_μm_thick_by_direct_absorption_percent": 0.0}, "structure": {"cell": {"a": 7.574, "c": 15.137}, "sites": [["Ba", "2a", 0, 0, 0], ["Ba", "4d", 0, 0.5, 0.25], ["Eu", "2b", 0, 0, 0.5], ["Br", "16m", 0.244, 0.244, 0.3778]], "relaxed_in": "r²SCAN+rVV10", "starting_structure": "a calculated one, made by putting other elements into a structure from the Materials Project or the Crystallography Open Database and relaxing it with the learned potential PET-OMat"}, "ground_state": {"method": "r²SCAN+rVV10", "program": "dft", "energy_above_hull_meV_per_atom": 31, "magnetic_order": "ferromagnetic", "kind_of_order_is_decided_in_this_method": false}, "notes_on_the_results": {"notes": ["Every transition is moved up by 2.24 eV, which makes the least direct gap 3.78 eV, as in HSE06. That is also its band gap, to within 0.02 eV.", "The transition across r²SCAN+rVV10's least direct gap, at the zone-boundary point k = (0, 0, 1), is forbidden or nearly so: its Kane energy 2|p|²/m is under 0.01 eV. No transition at that point up to 3.0 eV higher has a mean Kane energy of 1 eV.", "Direct absorption that is under 1 per μm, but can still matter in a thick piece, begins at the least direct gap of 3.78 eV.", "The polarisations' onsets lie close together: their spread, from where one reaches 1 per μm to where all do, is 0.01 eV.", "Up to 11 eV, the mean ε₂, smoothed by 0.1 eV, has peaks of 0.43 at 4.6 eV, 0.25 at 5.6 eV and 7.7 at 9.1 eV.", "The shift exceeds the gap that it corrects, so the strength of the absorption near the edge is uncertain. Where that absorption is strong, the index is uncertain too, even at long wavelengths. In a magnet one shift for all transitions is crude, and those within an ion's own shell, which colour many such crystals, are missing. r²SCAN+rVV10 misplaces the f levels of Eu, so the transitions from or to them are unreliable.", "The remaining notes are on the crystal's structure and ground state.", "The magnetic order is undecided, since the lowest states are too close to rank with confidence. The spins lie 7.6 Å or more apart and hardly couple, so they would be paramagnetic at all but the lowest temperatures."]}, "run_times": {"this_property": ["HSE06 single point with band energies (12 atoms, 16 k-points, bands at 2 k-points, spin-polarised): 22 s on 16 vCPUs (AMD EPYC).", "r²SCAN+rVV10 single point with independent-particle optics (12 atoms, 128 k-points, 156 bands, k·p interpolation between the k-points, spin-polarised): 40 s on 16 vCPUs (AMD EPYC).", "r²SCAN+rVV10 single point with independent-particle optics (12 atoms, 128 k-points, 1 k-point for the optics, 52 empty bands, spin-polarised): 57 s on 16 vCPUs (Intel Xeon).", "Together these used 32 vCPU-minutes."]}}